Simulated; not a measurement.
{"formula": "C12H8Br2MnN4", "space_group": "Pnnm", "property": "electronic permittivity and Born charges", "method": {"name": "HSE06 perturbation theory, with the ions held, on the structure from r²SCAN+rVV10, in its magnetic order and averaged over that order's domains", "program": "dft", "known_error": "In our tests of HSE06 on 15 magnetic insulators, beside four in which it gave no value or didn't finish, the electronic permittivity was typically 6% from the measured one, and no crystal's mean error was much over 10%, except in two compounds of Eu, whose values were 20 and 51% too high, but no tested crystal was molecular or hydrogen-bonded or was made of layers or chains."}, "notes": ["The indices and the reflectance, at normal incidence, hold well below the gap and above the vibrations, and the polarisability is by Clausius and Mossotti's relation. A single permittivity is a mean over directions, and the single index and the reflectance follow from the mean electronic permittivity. The principal indices are listed lowest first, and the birefringence is their spread.", "Tensors have x along a and y in the plane of a and b, and a Born tensor is that of the atom at its site's listed position, with a row for each direction of the field. An element's sites are numbered in the structure's order.", "The structure's stability wasn't tested in HSE06.", "The remaining notes are on the crystal's structure and ground state.", "Without a U, the gap in r²SCAN+rVV10 of a compound with moments on an open d shell can be several times too narrow.", "r²SCAN+rVV10 can choose the wrong magnetic order, or give one to a crystal that really has none."], "structure": {"cell": {"a": 7.034, "b": 27.016, "c": 3.757}, "sites": [["Mn", "2a", 0, 0, 0], ["C", "4g", -0.0037, 0.2032, 0], ["C", "4g", 0.0423, 0.1147, 0], ["C", "4g", 0.1221, 0.162, 0], ["C", "4g", 0.3201, 0.1669, 0], ["C", "4g", 0.3371, 0.0783, 0], ["C", "4g", 0.4273, 0.1239, 0], ["N", "4g", 0.1151, 0.7653, 0], ["N", "4g", 0.1474, 0.0737, 0], ["H", "4g", 0.1103, 0.8904, 0], ["H", "4g", 0.3848, 0.2031, 0], ["H", "4g", 0.418, 0.0442, 0], ["H", "4g", 0.4191, 0.8746, 0], ["Br", "4g", 0.2604, 0.4669, 0]], "relaxed_in": "r²SCAN+rVV10", "starting_structure": "a measured one from the Crystallography Open Database"}, "values": {"electronic_permittivity": 2.82, "refractive_index": 1.68, "principal_refractive_indices": [1.537, 1.718, 1.777], "birefringence": 0.24, "reflectance_below_the_gap": 0.064, "electronic_polarisability_Å3_per_formula_unit": 32.2, "electronic_permittivity_tensor": [[2.95, 0, 0], [0, 3.16, 0], [0, 0, 2.36]], "born_charges_e": [{"site": "Mn", "mean": 2.28, "tensor": [[2.02, 0.12, 0], [0.15, 2.15, 0], [0, 0, 2.67]]}, {"site": "C1", "mean": 0.4, "tensor": [[0.27, -0.26, 0], [-0.39, 0.7, 0], [0, 0, 0.22]]}, {"site": "C2", "mean": 0.25, "tensor": [[0.23, 0.27, 0], [0.07, 0.46, 0], [0, 0, 0.07]]}, {"site": "C3", "mean": -0.17, "tensor": [[-0.3, -0.16, 0], [0.09, -0.26, 0], [0, 0, 0.06]]}, {"site": "C4", "mean": 0.21, "tensor": [[0.31, 0.05, 0], [-0.2, 0.31, 0], [0, 0, 0]]}, {"site": "C5", "mean": 0.3, "tensor": [[0.36, -0.24, 0], [0.29, 0.48, 0], [0, 0, 0.06]]}, {"site": "C6", "mean": -0.25, "tensor": [[0.15, 0.13, 0], [-0.12, -0.78, 0], [0, 0, -0.12]]}, {"site": "N1", "mean": -0.6, "tensor": [[-0.46, 0.17, 0], [0.22, -0.86, 0], [0, 0, -0.48]]}, {"site": "N2", "mean": -0.77, "tensor": [[-0.88, -0.1, 0], [-0.12, -0.95, 0], [0, 0, -0.47]]}, {"site": "H1", "mean": 0.14, "tensor": [[0.07, 0.05, 0], [0.05, 0.17, 0], [0, 0, 0.19]]}, {"site": "H2", "mean": 0.2, "tensor": [[0.12, 0.07, 0], [-0.02, 0.28, 0], [0, 0, 0.22]]}, {"site": "H3", "mean": 0.19, "tensor": [[0.24, 0.08, 0], [-0.01, 0.11, 0], [0, 0, 0.21]]}, {"site": "H4", "mean": 0.1, "tensor": [[0, -0.06, 0], [0.01, 0.13, 0], [0, 0, 0.17]]}, {"site": "Br", "mean": -1.15, "tensor": [[-1.12, -0.16, 0], [-0.16, -0.87, 0], [0, 0, -1.46]]}]}, "ground_state": {"method": "r²SCAN+rVV10", "program": "dft", "energy_above_hull_meV_per_atom": 280, "magnetic_order": "antiferromagnetic"}, "notes_on_the_results": {"notes": ["The remaining notes are on the crystal's structure and ground state.", "Its volume ends 5% smaller than in the measured structure from which it began. The calculation leaves out thermal and zero-point expansion."]}, "run_times": {"this_property": ["HSE06 single point (108 atoms, 9 k-points, spin-polarised): 3.4 min on 16 vCPUs (AMD EPYC).", "HSE06 DFPT permittivity and Born charges with their ground state (108 atoms, 9 k-points, further k-points of its own for the field's response, spin-polarised): 23 min on 32 vCPUs (AMD EPYC).", "Together these used 13 vCPU-hours."]}}